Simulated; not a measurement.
{"formula": "Na3PaF7", "space_group": "Cm", "property": "orbital make-up of the electronic states", "method": {"name": "r²SCAN, with Löwdin's projections of the states", "program": "our DFT code", "known_error": "In our tests on 61 crystals, our DFT code and VASP agreed within 0.05 eV on a centre and 1 point on a share nine times in ten, but another choice of orbitals often changes a share by 10 to 60% of itself, and typically moves a centre by 0.1 eV, or by 0.3 for an early metal's d and 0.7 for a metal's p."}, "notes": ["Our DFT code projects the states on free atoms' orbitals, made orthogonal by Löwdin's method, and our own script averages over energy, so counts and shares are approximate.", "A shell's centre is the mean energy of the middle 80% of its filled states, over all its element's atoms, and its marks are the means around their 10% and 90% points. Its count includes its share of the bonds, so a formally empty shell has one too.", "What a shell has below the lowest energy that is counted, as in the 2s bands of N, O and F, is left out, so its count can be short.", "Energies are from the valence-band top, and states are counted down to −12 eV. A shell may have gaps between its marks, so its centre is a mean and needn't be a level. Weight in a distant band can pull a mark far out, and the centre too.", "In reality the 5f states of Pa are much changed by spin–orbit coupling and by correlation, which are left out, so their figures are only a rough guide.", "The shares of the highest filled and the lowest empty state are means over any states that are degenerate with them. Those within 0.3 eV can differ, since a flatter band nearby can outweigh that state.", "The rest of the states lies in shells that aren't named, such as most elements' outer s, or in no orbital, as between the atoms. Most metals' empty p shells aren't projected on, so their neighbours' counts and shares take in part of that weight.", "The d shell of Pa is wide enough to take in part of the neighbours' states, so its weight in the filled states can be too high.", "The remaining notes are on the crystal's structure and ground state.", "Few compounds of Pa have been made, so a missing competing phase is likelier than usual.", "A partly filled 5f shell has several states in r²SCAN, and a calculation can end in one that is up to 0.1 eV per atom above the lowest, with another gap and another ranking of the magnetic orders.", "r²SCAN puts the filled 5f levels of protactinium too high and the empty ones too low, so the real gap may be much wider than r²SCAN's, as it was by 1.5 to 2 eV in our tests of three dioxides.", "With spin–orbit coupling a gap in r²SCAN is usually too narrow, so it needn't be nearer the real one than the gap without.", "r²SCAN can choose the wrong magnetic order, or give one to a crystal that really has none."], "caution": "The crystal's structure or ground state is in some doubt; see the notes after the results.", "structure": {"cell": {"a": 7.798, "b": 7.989, "c": 6.58, "beta": 125.06}, "sites": [["Na", "2a", 0, 0, 0], ["Na", "4b", 0.025, 0.2707, 0.5835], ["Pa", "2a", 0.4822, 0, 0.0488], ["F", "2a", 0.1233, 0, 0.7599], ["F", "2a", 0.3583, 0, 0.2868], ["F", "2a", 0.6652, 0, 0.8818], ["F", "4b", 0.1759, 0.3055, 0.3279], ["F", "4b", 0.39, 0.241, 0.8287]], "relaxed_in": "r²SCAN", "starting_structure": "a calculated one from the Alexandria database"}, "values": {"filled_shells": {"Pa 6d": {"electrons_per_atom": 1.2, "centre_eV": -7.43, "lower_mark_eV": -7.8, "upper_mark_eV": -6.8}, "Pa 5f": {"electrons_per_atom": 1.7, "centre_eV": -2.68, "lower_mark_eV": -6.9, "upper_mark_eV": 0.0}, "F 2p": {"electrons_per_atom": 5.6, "centre_eV": -6.5, "lower_mark_eV": -7.6, "upper_mark_eV": -5.6}}, "shares_within_0.3_eV_of_the_valence_band_top_percent": {"Pa 5f": 94, "F 2p": 3, "Pa 6d": 1, "the rest": 3}, "shares_within_0.3_eV_of_the_conduction_band_bottom_percent": {"Pa 5f": 91, "F 2p": 6, "Pa 6d": 1, "the rest": 2}, "shares_of_the_highest_filled_state_percent": {"Pa 5f": 95, "F 2p": 3, "the rest": 2}, "shares_of_the_lowest_empty_state_percent": {"Pa 5f": 91, "F 2p": 6, "the rest": 2}, "other_spins_edge_below_the_valence_band_top_eV": 5.34, "other_spins_edge_above_the_conduction_band_bottom_eV": 0.13, "top_and_bottom_have_opposite_spins": false}, "ground_state": {"method": "r²SCAN", "program": "our DFT code", "energy_above_hull_meV_per_atom": 40, "magnetic_order": "ferromagnetic", "kind_of_order_is_decided_in_this_method": false}, "notes_on_the_results": {"notes": ["The remaining notes are on the crystal's structure and ground state.", "The ground state's moments on protactinium are the spins alone, without the orbital moments that spin–orbit coupling brings. The real moments on protactinium, and their order, may be quite different, or they may vanish.", "The magnetic order is undecided, since the lowest states are too close to rank with confidence."]}, "run_times": {"this_property": ["Our DFT code, r²SCAN single point with density of states (11 atoms, 5×5×5 k-mesh, 11×11×11 k-mesh for the density of states, spin-polarised): 1.8 min on 16 vCPUs (Intel Xeon)."]}}